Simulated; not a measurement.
{"material": "WSeS on ZrS₂", "family": "stacked monolayers of transition-metal dichalcogenides", "design": {"first": "ZrS2", "second": "WSeS"}, "what": "The band offsets of one monolayer on another. The barrier for an electron is the second sheet's conduction edge less the first's, and for a hole the first's valence edge less the second's. Where a sheet's two faces are of different elements, the one named last faces the other sheet. A polar sheet's free structure may be given either way up. No sheet's stability was tested. Structures are Cartesian, in Å.", "method": "Each free sheet is relaxed in r²SCAN+rVV10 within its structure type, after a rough relaxation in PBEsol. Its band edges against the vacuum are HSE06's, with r²SCAN's shift by spin–orbit coupling. A slightly strained common cell, relaxed in r²SCAN+rVV10, adds the dipole that joining makes. It stands for a twisted or incommensurate stack, on which the spacing and binding depend. The sheets' mixing of states and screening of each other are left out, as are excitons, and an alloy is one ordered cell. All is in VASP, without spin polarisation.", "check_against_measurements": {"summary": "Five measured barriers for electrons, all between dichalcogenides of Mo, W or Pt, were missed by 0.07 eV on average, and the difference between two that share a sheet by 0.13 eV, against 0.29 for predicting no change. Three are differences of excitons' energies that neglect their binding, so are probably too small (Baranowski 2017, Catanzaro 2023, Zhao 2024), one is converted from a valence offset (Li 2021, with Goryca 2019's gaps), and the only one from tunnelling spectra was missed by 0.26 eV (Zhang 2025). No polar sheet, no sheet of Zr, Hf or Pd, and no gap or binding energy was checked.", "properties": {"barrier for electrons": {"bar": "missed, with only five measured junctions and four independent changes, where it asks for six of each (their error in a change was 0.13 eV, against 0.29 for predicting none)", "least_change_taken_as_resolved": "0.3 eV"}}, "failed": {"barrier for holes": "an error in a change of 1.12 eV, against a bar of 0.35 and 1.07 for predicting no change, mostly through three doubtful measurements among nine"}}, "first": {"name": "ZrS2", "formula": "ZrS2", "structure_type": "octahedra, like CdI₂", "edges_against_the_facing_vacuum_eV": {"r2SCAN": {"valence": -6.782, "conduction": -5.244}, "HSE06": {"valence": -7.099, "conduction": -5.074}, "HSE06_with_spin_orbit_shift": {"valence": -7.056, "conduction": -5.076}}, "edges_in_this_cell's_zone": ["Γ", "M"], "gap_eV": 1.981, "least_direct_gap_eV": 2.562, "vacuum_rise_from_far_to_facing_side_eV": -0.0, "before_relaxing": {"symbols": ["S", "Zr", "S"], "cell": [[3.6751, 0.0, 0.0], [-1.83755, 3.18273, 0.0], [0.0, 0.0, 16.900193]], "positions": [[-0.0, 2.12182, 7.0], [0.0, 0.0, 8.450097], [1.83755, 1.06091, 9.900193]]}, "relaxed": {"symbols": ["S", "Zr", "S"], "cell": [[3.678316, 0.0, 0.0], [-1.839158, 3.185515, 0.0], [0.0, 0.0, 16.88292]], "positions": [[-0.0, 2.123677, 7.0], [-0.0, 0.0, 8.44146], [1.839158, 1.061838, 9.88292]]}}, "second": {"name": "WSeS", "formula": "WSeS", "structure_type": "trigonal prisms, like MoS₂", "edges_against_the_facing_vacuum_eV": {"r2SCAN": {"valence": -5.966, "conduction": -4.127}, "HSE06": {"valence": -6.168, "conduction": -3.981}, "HSE06_with_spin_orbit_shift": {"valence": -5.938, "conduction": -4.034}}, "edges_in_this_cell's_zone": ["K", "K"], "gap_eV": 1.904, "least_direct_gap_eV": 1.904, "vacuum_rise_from_far_to_facing_side_eV": 0.709, "before_relaxing": {"symbols": ["S", "W", "Se"], "cell": [[3.1702, 0.0, 0.0], [-1.5851, 2.745474, 0.0], [0.0, 0.0, 17.387262]], "positions": [[0.0, 1.830316, 7.0], [0.0, 0.0, 8.583144], [0.0, 1.830316, 10.387262]]}, "relaxed": {"symbols": ["S", "W", "Se"], "cell": [[3.237731, 0.0, 0.0], [-1.618866, 2.803957, 0.0], [0.0, 0.0, 17.230382]], "positions": [[-0.0, 1.869305, 7.0], [-0.0, 0.0, 8.529773], [-0.0, 1.869305, 10.230382]]}}, "alignment": "type II, with electrons in ZrS₂ and holes in WSeS, 0.91 eV apart", "barriers_from_first_into_second_eV": {"electron": 0.989, "hole": -1.066}, "stack": {"principal_strains": [[0.0082, 0.0082], [-0.008, -0.008]], "spacing_A": 3.336, "rigid_binding_meV_per_A2": 15.56, "rise_of_second_sheet_by_the_dipole_eV": -0.053, "before_relaxing": {"symbols": ["S", "Zr", "S", "S", "Zr", "S", "S", "Zr", "S", "S", "W", "Se", "S", "W", "Se", "S", "W", "Se", "S", "W", "Se"], "cell": [[6.423458, 0.0, 0.0], [-3.211729, 5.562878, 0.0], [0.0, 0.0, 23.515302]], "positions": [[2.141153, 3.708585, 7.0], [0.0, 3.708585, 8.44146], [1.070576, 1.854293, 9.88292], [2.141153, 0.0, 7.0], [0.0, 0.0, 8.44146], [-2.141153, 3.708585, 9.88292], [-1.070576, 1.854293, 7.0], [3.211729, 1.854293, 8.44146], [4.282305, -0.0, 9.88292], [0.31, 2.024292, 13.28492], [-1.295864, 2.951439, 14.814693], [0.31, 2.024292, 16.515302], [3.521729, 2.024292, 13.28492], [1.915865, 2.951439, 14.814693], [3.521729, 2.024292, 16.515302], [-1.295864, 4.805731, 13.28492], [0.31, 0.17, 14.814693], [-1.295864, 4.805731, 16.515302], [1.915865, 4.805731, 13.28492], [3.521729, 0.17, 14.814693], [1.915865, 4.805731, 16.515302]]}, "relaxed": {"symbols": ["S", "Zr", "S", "S", "Zr", "S", "S", "Zr", "S", "S", "W", "Se", "S", "W", "Se", "S", "W", "Se", "S", "W", "Se"], "cell": [[6.423458, 0.0, 0.0], [-3.211729, 5.562878, 0.0], [0.0, 0.0, 23.444325]], "positions": [[2.141363, 3.709429, 7.000582], [7.6e-05, 3.709088, 8.430531], [1.074655, 1.853089, 9.854113], [2.141267, -0.000963, 7.0], [0.000979, 0.000122, 8.43189], [4.281853, 3.708281, 9.860458], [-1.070344, 1.854479, 7.000835], [3.211794, 1.854064, 8.429898], [4.279533, 0.001639, 9.858829], [0.304026, 2.02499, 13.19891], [-1.297758, 2.952834, 14.733145], [0.310514, 2.024812, 16.444325], [3.51955, 2.022579, 13.190211], [1.915958, 2.950041, 14.733317], [3.52274, 2.024523, 16.443737], [-1.295072, 4.80811, 13.191861], [0.310353, 0.169849, 14.733358], [-1.294458, 4.8066, 16.443755], [1.916611, 4.802244, 13.194603], [3.52298, 0.169976, 14.73273], [1.917215, 4.805816, 16.443975]]}}, "run_times": ["r²SCAN+rVV10 relaxation of a free sheet in VASP, on 9×9 k-points (3 atoms): 298 s on 16 vCPUs (Intel Xeon).", "r²SCAN and HSE06 bands of a free sheet in VASP, on 12×12 k-points (3 atoms): 104 s on 16 vCPUs (Intel Xeon).", "r²SCAN bands of a free sheet with spin–orbit coupling in VASP, on 24×24 k-points (3 atoms): 201 s on 16 vCPUs (AMD EPYC).", "r²SCAN+rVV10 relaxation of a free sheet in VASP, on 10×10 k-points (3 atoms): 328 s on 16 vCPUs (Intel Xeon).", "r²SCAN and HSE06 bands of a free sheet in VASP, on 18×18 k-points (3 atoms): 591 s on 16 vCPUs (AMD EPYC).", "r²SCAN bands of a free sheet with spin–orbit coupling in VASP, on 36×36 k-points (3 atoms): 524 s on 16 vCPUs (AMD EPYC).", "r²SCAN+rVV10 search for the stack's spacing in VASP, on 4×4 k-points (21 atoms): 584 s on 16 vCPUs (AMD EPYC).", "r²SCAN+rVV10 relaxation of the stack in VASP, on 4×4 k-points (21 atoms): 875 s on 16 vCPUs (AMD EPYC).", "r²SCAN+rVV10 energy and dipole of the stack in VASP, on 4×4 k-points (21 atoms): 535 s on 16 vCPUs (Intel Xeon).", "r²SCAN+rVV10 energy and dipole of the stack's lower sheet in VASP, on 4×4 k-points (9 atoms): 240 s on 16 vCPUs (AMD EPYC).", "r²SCAN+rVV10 energy and dipole of the stack's upper sheet in VASP, on 4×4 k-points (12 atoms): 211 s on 16 vCPUs (AMD EPYC)."]}